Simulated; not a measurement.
{"formula": "SrSc2Ir9", "space_group": "R-3m", "property": "plasma frequency and Fermi velocity", "method": {"name": "r²SCAN", "program": "The DFT code and BoltzTraP2 26.3.1", "known_error": "In our tests on 28 metals, its plasma frequencies missed the measured ones by 13% in the median and were mostly too high, most of all in the magnets Fe and FeSn, at 1.7 and 2.6 times the measured."}, "notes": ["BoltzTraP2 interpolated the bands from 728 irreducible k-points. The sums over the Fermi surface are at 300 K, without spin–orbit coupling. The plasma frequency is Drude's, unscreened. All electrons are taken to have one mean free path λ, which isn't calculated. Correlations that make electrons heavier are left out."], "structure": {"cell": {"a": 5.264, "c": 25.651}, "sites": [["Sr", "3a", 0, 0, 0], ["Sc", "6c", 0, 0, 0.139], ["Ir", "3b", 0, 0, 0.5], ["Ir", "6c", 0, 0, 0.3344], ["Ir", "18h", 0.1646, 0.8354, 0.2486]], "relaxed_in": "r²SCAN", "starting_structure": "a calculated one from the Alexandria database"}, "values": {"plasma_frequency_eV": 3.12, "rms_fermi_velocity_1e5_m_per_s": 2.5, "resistivity_times_mean_free_path_1e-16_ohm_m2": 13.8, "lowest_plasma_frequency_eV": 3.08, "highest_plasma_frequency_eV": 3.13, "resistivity_times_mean_free_path_along_best_axis_1e-16_ohm_m2": 13.6, "resistivity_times_mean_free_path_along_worst_axis_1e-16_ohm_m2": 14.2}, "ground_state": {"method": "r²SCAN", "program": "dft", "energy_above_hull_meV_per_atom": 97, "magnetic_order": "none"}, "notes_on_the_results": {"notes": ["The plasma frequency is 3.13 eV in the ab plane and 3.08 along c, with a root mean square of 3.12. On their own k-mesh, these sums have 1.01 states per eV and atom at the Fermi level.", "The resistivity times λ is 13.6 × 10⁻¹⁶ Ω m² in the ab plane and 14.2 along c, with a harmonic mean of 13.8."]}, "run_times": {"this_property": ["r²SCAN single point with band energies (12 atoms, 256 k-points, bands at 48 k-points): 47 s on 4 vCPUs (Intel Xeon).", "r²SCAN single point with band energies, 6 runs (12 atoms, 256 k-points): from 20 s (bands at 132 k-points) to 56 s (bands at 728 k-points) on 16 vCPUs (Intel Xeon), summing to 3.4 min.", "BoltzTraP2, band interpolation and Boltzmann transport, 4 runs (12 atoms, 10 bands): from 3 s (48 irreducible k-points) to 6 s (728 irreducible k-points) on 4 vCPUs (AMD EPYC), summing to 17 s.", "Together these used 58 vCPU-minutes."]}}